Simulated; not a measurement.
{"formula": "DyNbO4", "space_group": "C2/c", "property": "lattice thermal conductivity", "of": {"temperature_K": 300}, "method": {"name": "the phonons' Boltzmann equation with three-phonon, four-phonon and isotope scattering, and wave-like tunnelling between branches, on forces from r²SCAN", "program": "Our DFT code, phono3py 4.13 and FourPhonon 1.3, with our own scripts for the force constants", "known_error": "In our test of r²SCAN near 300 K on 44 crystals that are bonded in three dimensions, it lay typically 13% above single crystals' measured values and 50% above polycrystals', and one in ten was off by a factor of 2."}, "notes": ["The crystal is taken as perfectly ordered, and any mixing of its elements on one kind of site, as in a solid solution, would usually lower the conductivity, and greatly if their masses differ widely.", "The conductivity is a mean over directions, for the perfect lattice as it is at 0 K, whether or not that survives to this temperature.", "The force constants were fitted to the forces in 118 randomly displaced supercells, with Born charges found by perturbation theory in our DFT code with r²SCAN.", "The strongest bonds set the cubic forces' share, which says little of a loosely held atom.", "The carriers' medians are weighted by the heat that each mode carries, and that of the free path needn't be the product of the other two. These medians follow whichever modes still carry the heat, so more scattering can raise them.", "Branches are counted from the lowest at each wavevector.", "The phonons' mesh has 770 wavevectors, and a listed mode's share of the heat is that of all its equivalent wavevectors together. The modes nearest Γ also stand for the longer waves that the mesh misses, so their shares, and those of the lowest frequencies, depend on the mesh.", "Tunnelling between branches is in the conductivity, and is left out of the shares of the heat and of the medians.", "The 4f levels of Dy, which scatter phonons and hold heat in a real crystal, are left out.", "An element's sites are numbered in the order in which the structure lists them.", "Wavevectors q are in the reciprocal axes of the conventional cell. After ≡ comes the shortest equivalent one.", "Our tests of these vibrations against measurement had no crystal with a partly filled 4f shell in the core.", "The remaining notes are on the crystal's structure and ground state.", "Dy is calculated as trivalent, with its 4f electrons held in the core, so their moment and levels are left out. Its PAW file is pslibrary's, regenerated with an added f projector that was set by agreement with VASP.", "The gap in r²SCAN is usually too narrow, but the 4f levels that are left out, above all Pr's and Tb's, can really lie inside a wide gap, and make the real one narrower still."], "values": {"conductivity_W_per_m_K": 5.0, "conductivity_by_axis_W_per_m_K": {"a": 5.4, "b": 4.1, "c": 5.4}, "isotopically_pure_conductivity_W_per_m_K": 5.0, "conductivity_in_100_nm_grains_W_per_m_K": 3.7, "conductivity_by_axis_within_one_100_nm_grain_W_per_m_K": {"a": 4.0, "b": 3.0, "c": 4.2}, "frequency_below_which_heat_is_carried_in_100_nm_grains_cm-1": {"50%": 86, "90%": 363}, "percent_of_heat_by_the_lowest_three_branches_in_100_nm_grains": 62, "lattice_thermal_diffusivity_mm2_per_s": 1.9, "isochoric_heat_capacity_MJ_per_m3_K": 2.57, "heat_carriers": {"median_free_path_nm": 21, "median_speed_km_per_s": 2.9, "median_lifetime_ps": 5.7, "percent_of_heat_capacity_that_carries_half_the_heat": 1.0}, "frequency_below_which_heat_is_carried_cm-1": {"50%": 68, "90%": 290}, "percent_of_heat_by_frequency_cm-1": {"0 to 50": 33, "50 to 100": 36, "100 to 150": 11, "150 to 200": 6, "200 to 250": 3, "250 to 300": 2, "300 to 350": 2, "350 to 400": 3, "400 to 450": 1, "over 450": 4}, "percent_of_heat_by_branch": {"1": 17, "2": 30, "3": 25, "4": 2, "5": 2, "6": 3, "7 to 36": 21}, "modes_that_carry_the_most_heat": [{"branch": 3, "at": "q = (1/7, 0, 0)", "equivalent_wavevectors": 2, "frequency_cm-1": 57, "speed_km_per_s": 6.2, "lifetime_ps": 28, "percent_of_heat": 3.3}, {"branch": 2, "at": "q = (1/7, 0, −1/11)", "equivalent_wavevectors": 2, "frequency_cm-1": 27, "speed_km_per_s": 3.8, "lifetime_ps": 72, "percent_of_heat": 3.0}, {"branch": 3, "at": "q = (0, 1/5, 0)", "equivalent_wavevectors": 2, "frequency_cm-1": 35, "speed_km_per_s": 5.7, "lifetime_ps": 36, "percent_of_heat": 2.8}, {"branch": 3, "at": "q = (0, 0, 1/11)", "equivalent_wavevectors": 2, "frequency_cm-1": 50, "speed_km_per_s": 6.0, "lifetime_ps": 23, "percent_of_heat": 2.8}, {"branch": 3, "at": "q = (1/7, 1/5, 0)", "equivalent_wavevectors": 4, "frequency_cm-1": 63, "speed_km_per_s": 5.7, "lifetime_ps": 14, "percent_of_heat": 2.2}, {"branch": 2, "at": "q = (0, 0, 1/11)", "equivalent_wavevectors": 2, "frequency_cm-1": 26, "speed_km_per_s": 3.8, "lifetime_ps": 43, "percent_of_heat": 2.0}, {"branch": 2, "at": "q = (1/7, 1/5, −1/11)", "equivalent_wavevectors": 4, "frequency_cm-1": 31, "speed_km_per_s": 3.5, "lifetime_ps": 33, "percent_of_heat": 2.0}, {"branch": 2, "at": "q = (1/7, 1/5, 0)", "equivalent_wavevectors": 4, "frequency_cm-1": 37, "speed_km_per_s": 3.5, "lifetime_ps": 30, "percent_of_heat": 1.8}], "heat_capacity_weighted_anharmonic_linewidth_percent_of_frequency": 2.4, "cubic_forces_at_classical_thermal_displacements_percent_of_harmonic": 14, "four_phonon_percent_of_heat_carrying_phonons_scattering": 7, "tunnelling_percent_of_conductivity": 8}, "structure": {"cell": {"a": 7.08, "b": 10.964, "c": 5.09, "beta": 131.88}, "sites": [["Dy", "4e", 0, 0.1283, 0.25], ["Nb", "4e", 0, 0.6084, 0.25], ["O", "8f", 0.1606, 0.2893, 0.6616], ["O", "8f", 0.2475, 0.4676, 0.2017]], "relaxed_in": "r²SCAN", "starting_structure": "a calculated one from the Materials Project"}, "ground_state": {"method": "r²SCAN", "program": "our DFT code", "energy_above_hull_meV_per_atom": 0, "magnetic_order_without_4f_moments": "none"}, "notes_on_the_results": {"notes": ["The conductivity would be 8% higher without four-phonon scattering, and 1% lower in the relaxation-time approximation.", "Our own correction for the longest sound waves, which phono3py's mesh samples poorly, gives 13% of the conductivity.", "The grains' walls are taken to scatter every phonon. The conductivity in grains includes 0.40 W/(m K) of tunnelling, which was calculated again with the walls' scattering added to the modes' widths. The values by axis within one grain include tunnelling.", "Tunnelling isn't calculated again for the mean values without four-phonon scattering and with one isotope of each element, but is held at 0.39 W/(m K).", "By the fitted force constants, the lowest optical mode at Γ is 119 cm⁻¹, moving the atoms mostly along a, with 81% of its kinetic energy on Dy and 16% on Nb; and the lowest mode of the waves that double the cell, at the zone-boundary point q = (1, 0, 0) ≡ (0, 1, 0), is 66 cm⁻¹, with 43% of its kinetic energy on Dy, 33% on Nb and 24% on O (20% on O2). A mode can be low because its atoms are heavy, so these shares needn't show which atom is held most loosely.", "A separate calculation of its harmonic spectrum, by frozen waves, found no imaginary mode at its own wavevectors."]}, "run_times": {"this_property": ["Drawing of randomly displaced supercells: 2 s on 4 vCPUs (AMD EPYC).", "Our DFT code, r²SCAN single point, 108 runs: from 11 s (36 atoms, 4 k-points) to 33 s (60 atoms, 6 k-points) on 4 vCPUs (AMD EPYC), summing to 40 min.", "Our DFT code, r²SCAN single point, 14 runs (60 atoms): from 9 s (2×2×2 k-mesh) to 21 s (12 k-points) on 16 vCPUs (AMD EPYC), summing to 2.7 min.", "Our DFT code, r²SCAN DFPT permittivity and Born charges with their ground state (12 atoms, 75 k-points): 48 s on 16 vCPUs (AMD EPYC).", "phono3py and FourPhonon, phonon Boltzmann transport with three-phonon scattering and randomly sampled four-phonon processes, after a fit of force constants to given forces (12 atoms, 770 three-phonon q-points): 6.7 min on 16 vCPUs (AMD EPYC).", "Together these used 5.4 vCPU-hours."]}}